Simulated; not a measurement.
{"conductor": "WSi2 (C11b)", "space_group": "I4/mmm (139)", "shape": "a free-standing wire along [001]", "atoms_in_the_bare_cut's_repeat": "W3Si6", "nominal_diameter_nm_at_r²SCAN's_lattice": 0.44, "series": ["The wires of WSi2 (C11b) along [001]"], "about": "The ballistic conductance counts the channels that are open along the current, with the atoms at rest. It's the most that this perfect periodic structure could pass, with ideal contacts, and isn't a resistivity: a real line conducts far less once it's longer than a mean free path, and roughness can scatter its surface's states most.", "method": "Plane-wave PAW DFT in VASP, in r²SCAN, PBEsol and RPBE, at 450 eV, with the datasets Si and W_sv, about 11 Å of vacuum and no dipole correction. The structure is r²SCAN's, and in PBEsol and RPBE it's scaled evenly to that method's own bulk volume, without being relaxed again. The self-consistent run, which gives the work function, has a Gaussian smearing of 0.06 eV, and k-points that span 60 Å or more. In its fixed potential we took the bands and their slopes at 53 k-points in r²SCAN, on a mesh that is 8 times as fine near the Fermi level. Our own script then continued each level linearly across its cell of that mesh, found the chemical potential at 300 K, and averaged the number of open channels over the electrons' energies. The bulk's values are calculated likewise, along the same direction. The nominal diameter and cross-section are those of a cylinder that holds the conductor's atoms at the bulk's mean volume for an atom. The excess energy is at 0 K, over as much of the bulk crystal as its atoms make. 1 fΩ m² is 10⁻¹⁵ Ω m², and one quantum is 77.5 µS.", "structure_found_by": "Of the round cuts of about this diameter through the crystal, we took the one that breaks the fewest bonds for its girth and keeps near the formula, by a count of bonds and not by DFT. It keeps r²SCAN's bulk lattice along its axis, in the shortest repeat. PBEsol relaxed all its atoms, both as cut and from a shaken start with no symmetry. The shaken one ended 0.381 eV lower, and r²SCAN then relaxed that. Longer repeats and other packings weren't searched, so it needn't be the lowest form, and a real wire might reconstruct or break up. r²SCAN's relaxation has 0.1 eV of smearing, and k-points that span 40 Å or more. With those it also tried a start with parallel moments and one with mixed signs. No moment of 0.1 μB stayed that lowers the cell by 3 meV. r²SCAN's final run at that structure had no spin and a conductance along [001] of 1.01 per fΩ m². Another start ended 17 meV lower, with a largest moment of 0.55 μB and a conductance along [001] of 0.807 per fΩ m². On k-points that span 150 Å, a new start gained 1.9 meV at best. We then relaxed it once more, from that other start, with those k-points and the final run's smearing, and with each stage taking the last one's density. It then lay 43 meV below the first of those two states. The results are all at this last structure, where the other methods start from its moments, and take a start from larger ones only if it ends over 3 meV lower. Another magnetic order may be lower still.", "tests": "Our sums gave free electrons' exact conductance within 1% in one, two and three dimensions, but they can miscount at a node or a small gap, usually upwards, unless the mesh there is very fine. Several metals' bulk conductances are within about 1% of those that a second code, our DFT code, gave by another method, and CoSi's and CuAl2's within 3%. A finer mesh moved most tested bulks' by at most about 1%. In six wires, of Cu, Ru, Mo, NiAl, CoSi and NbAs, a cutoff of 600 eV, 5 Å more vacuum or denser k-points in the self-consistent run moved r²SCAN's conductance by at most 1.3%, its excess energy by 0.2% and its work function by 0.09 eV (2%). Two other settings matter more. ", "lab_check": "The conductance hasn't been checked against measurements. The work functions missed our check, on 24 clean faces of ten elements, in films of 1.5 nm or more, against Derry, Kern and Worth's recommended values (as arXiv:1902.07811 quotes them). On average r²SCAN's were 0.28 eV (5.9%) off, PBEsol's 0.20 eV (4.2%) and RPBE's 0.41 eV (8.7%), mostly too low, where our mark was 5%. Their changes between faces were 38 to 43% off, against a mark of 35%, though about 89% had the right sign.", "doubts": ["Some of these results are doubtful; see the notes after them."], "results": {"r²SCAN": {"ballistic_conductance_along": {"[001]": {"in_quanta_of_2e2_over_h": 1.5, "per_area_of_the_cross_section_per_fOhm_m2": 0.75, "the_bulk's_per_fOhm_m2": 0.135, "over_the_bulk's": 5.56, "quanta_with_the_chemical_potential_shifted_by_eV": {"-0.2": 1.73, "-0.1": 1.51, "+0.1": 1.48, "+0.2": 1.48}, "percent_in_the_up_spin": 33, "conductivity_over_the_bulk's_if_all_states_had_one_lifetime": 5.48}}, "density_of_states_at_the_chemical_potential_per_eV_and_atom_of_the_conductor": 0.225, "the_bulk's_density_of_states": 0.0638, "work_function_eV": 4.28, "excess_energy_eV_per_atom": 1.81, "excess_energy_per_nominal_surface_J_m2": 2.4, "moments_in_the_atoms'_spheres_muB": {"least": -0.02, "most": 0.57, "sum": 0.92}}, "PBEsol": {"lengths_scaled_by": 0.9988, "ballistic_conductance_along": {"[001]": {"in_quanta_of_2e2_over_h": 1.72, "per_area_of_the_cross_section_per_fOhm_m2": 0.861, "the_bulk's_per_fOhm_m2": 0.151, "over_the_bulk's": 5.71, "quanta_with_the_chemical_potential_shifted_by_eV": {"-0.2": 2.37, "-0.1": 2.05, "+0.1": 1.58, "+0.2": 1.88}, "percent_in_the_up_spin": 32, "conductivity_over_the_bulk's_if_all_states_had_one_lifetime": 3.73}}, "density_of_states_at_the_chemical_potential_per_eV_and_atom_of_the_conductor": 0.633, "the_bulk's_density_of_states": 0.073, "work_function_eV": 4.27, "excess_energy_eV_per_atom": 1.957, "excess_energy_per_nominal_surface_J_m2": 2.6, "moments_in_the_atoms'_spheres_muB": {"least": -0.01, "most": 0.36, "sum": 0.63}}, "RPBE": {"lengths_scaled_by": 1.0097, "ballistic_conductance_along": {"[001]": {"in_quanta_of_2e2_over_h": 1.52, "per_area_of_the_cross_section_per_fOhm_m2": 0.744, "the_bulk's_per_fOhm_m2": 0.142, "over_the_bulk's": 5.22, "quanta_with_the_chemical_potential_shifted_by_eV": {"-0.2": 2.05, "-0.1": 1.66, "+0.1": 1.65, "+0.2": 1.91}, "percent_in_the_up_spin": 33, "conductivity_over_the_bulk's_if_all_states_had_one_lifetime": 4.38}}, "density_of_states_at_the_chemical_potential_per_eV_and_atom_of_the_conductor": 0.339, "the_bulk's_density_of_states": 0.0739, "work_function_eV": 4.14, "excess_energy_eV_per_atom": 1.589, "excess_energy_per_nominal_surface_J_m2": 2.06, "moments_in_the_atoms'_spheres_muB": {"least": -0.01, "most": 0.49, "sum": 0.84}}, "PBEsol+SOC": {"no_result": "It's magnetic in PBEsol, and we added spin–orbit coupling only where there are no moments."}}, "agreement_on_the_conductance_per_area": {"[001]": {"range_across_methods_as_percent_of_their_mean": 15, "it_is": "above the bulk's in every method"}}, "inside_the_wire": {"about": "In r²SCAN. The shares of the conductance along [001] weigh each state by its projections on the atoms' spheres, which favour d orbitals.", "a_bond_joins_atoms_of_the_ideal_cut_within_A": 3.13, "percent_of_the_bulk's_bonds_lost": 53, "mean_change_in_a_bond's_length_percent": -0.5, "widest_distance_across_between_nuclei_A": 3.1, "percent_of_atoms_that_lost_a_bond": 100, "percent_of_the_conductance_on_those": 100}, "structure_in_r²SCAN": {"repeat_A": [[7.8023, 0.0, 0.0]], "currents'_directions": {"[001]": [1.0, 0.0, 0.0]}, "atoms_A": [["W", 0.015, 2.846, 6.407], ["Si", 2.727, 2.272, 6.138], ["Si", 5.107, 2.272, 6.136], ["W", 3.916, 4.555, 6.82], ["W", 3.916, 4.028, 4.575], ["Si", 6.123, 3.97, 7.692], ["Si", 6.237, 4.275, 5.205], ["Si", 1.709, 3.97, 7.691], ["Si", 1.595, 4.272, 5.202]], "their_moments_muB": [0.57, -0.01, -0.01, 0.04, 0.29, -0.02, 0.04, -0.02, 0.04]}, "notes_on_the_results": {"doubts": ["An atom moved by 1.1 Å from the ideal cut, so this has partly rebuilt itself, and may no longer have the named faces or the crystal's packing.", "It has moments in r²SCAN, unlike the bulk in these runs. r²SCAN tends to overestimate a metal's moments, so they may be too large or spurious.", "In r²SCAN two starts ended in different states of the spins, and this is the lowest that we found."]}, "run_times": ["r²SCAN relaxation of a bulk crystal, in VASP, 2 runs (3 atoms): 59 to 133 s each on 16 vCPUs (AMD EPYC, Intel Xeon).", "r²SCAN bands of a bulk crystal, in VASP (3 atoms): 1,541 s on 32 vCPUs (Intel Xeon).", "PBEsol relaxation of a bulk crystal, in VASP, 2 runs (3 atoms): 16 to 63 s each on 16 vCPUs (AMD EPYC, Intel Xeon).", "PBEsol bands of a bulk crystal, in VASP (3 atoms): 377 s on 32 vCPUs (Intel Xeon).", "RPBE relaxation of a bulk crystal, in VASP, 2 runs (3 atoms): 25 to 100 s each on 16 vCPUs (AMD EPYC, Intel Xeon).", "RPBE bands of a bulk crystal, in VASP (3 atoms): 729 s on 32 vCPUs (AMD EPYC).", "PBEsol bands with spin–orbit coupling of a bulk crystal, in VASP (3 atoms): 2,118 s on 32 vCPUs (Intel Xeon).", "PBEsol relaxation of a wire, in VASP, which ended unfinished (9 atoms): 137 s on 32 vCPUs (Intel Xeon).", "PBEsol relaxation of a wire, in VASP, 2 runs (9 atoms): 63 to 119 s each on 32 vCPUs (AMD EPYC, Intel Xeon).", "r²SCAN relaxation of a wire, in VASP (9 atoms): 82 s on 32 vCPUs (Intel Xeon).", "r²SCAN single point of a wire, in VASP, 7 runs (9 atoms): 83 to 393 s each on 32 vCPUs (AMD EPYC, Intel Xeon).", "r²SCAN bands of a wire, in VASP, 2 runs (9 atoms): 428 to 996 s each on 32 vCPUs (AMD EPYC).", "r²SCAN single point of a bulk crystal, in VASP (3 atoms): 63 s on 16 vCPUs (Intel Xeon).", "PBEsol bands of a wire, in VASP, 2 runs (9 atoms): 258 to 542 s each on 32 vCPUs (AMD EPYC).", "PBEsol single point of a bulk crystal, in VASP (3 atoms): 42 s on 16 vCPUs (AMD EPYC).", "RPBE bands of a wire, in VASP, 2 runs (9 atoms): 204 to 450 s each on 32 vCPUs (AMD EPYC).", "RPBE single point of a bulk crystal, in VASP (3 atoms): 42 s on 16 vCPUs (Intel Xeon).", "PBEsol bands with spin–orbit coupling of a wire, in VASP (9 atoms): 843 s on 32 vCPUs (AMD EPYC).", "r²SCAN relaxation and then bands of a wire, in VASP (9 atoms): 1,949 s on 32 vCPUs (AMD EPYC).", "PBEsol single point of a wire, in VASP (9 atoms): 39 s on 32 vCPUs (AMD EPYC).", "RPBE single point of a wire, in VASP (9 atoms): 50 s on 32 vCPUs (AMD EPYC)."]}